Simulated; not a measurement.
{"formula": "Y8AsP3Te3", "space_group": "R-3m", "property": "Bader charges", "method": {"name": "r²SCAN+rVV10, with Bader's analysis of the density", "program": "our DFT code", "known_error": "In our tests on over 100 crystals, our DFT code's and VASP's mean charges of an element differed by 0.01 e in the median, and by about 0.3 e at most, in perchlorates, where our DFT code's match a calculation with all the electrons."}, "notes": ["Sites are numbered by element in the order of the structure's list, and are given only where an element's atoms differ by 0.05 e or more.", "A Bader charge is not an oxidation state: in a salt it's usually smaller, and in an alloy it also counts how the atoms share the space.", "Our own script averages the atoms' charges, and gives any maximum of the density on a bond between two like atoms of a non-metal or metalloid to those atoms.", "Electrons between the atoms, as in an electride, count as an atom's unless the density has a maximum there.", "The values leave out spin–orbit coupling."], "structure": {"cell": {"a": 8.174, "c": 20.828}, "sites": [["Y", "6c", 0, 0, 0.2637], ["Y", "18h", 0.1618, 0.8382, 0.5935], ["As", "3a", 0, 0, 0], ["P", "9e", 0.5, 0, 0], ["Te", "9d", 0.5, 0, 0.5]], "relaxed_in": "r²SCAN+rVV10", "starting_structure": "a calculated one from the Alexandria database"}, "values": {"mean_charges_e": {"Y": 1.62, "As": -1.93, "P": -2.17, "Te": -1.5}, "charges_of_unlike_sites_e": {"Y1": 1.75, "Y2": 1.57}, "mean_basin_volumes_Å3": {"Y": 18.8, "As": 33.0, "P": 32.3, "Te": 40.5}}, "ground_state": {"method": "r²SCAN+rVV10", "program": "our DFT code", "energy_above_hull_meV_per_atom": 55, "magnetic_order": "none"}, "run_times": {"this_property": ["Our DFT code, r²SCAN+rVV10 single point with Bader charges (15 atoms, 6×6×6 k-mesh): 22 s on 16 vCPUs (Intel Xeon)."]}}